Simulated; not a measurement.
{"formula": "CaYON", "space_group": "P4/mmm", "property": "electric field gradients and quadrupole couplings", "method": {"name": "r²SCAN", "program": "dft", "known_error": "In our tests on 74 crystals, 83 quadrupole couplings of various elements lay typically 10% from the measured ones, and within 25% four times in five, though small ones can be far off."}, "notes": ["The gradients are for atoms at rest. Vzz is the tensor's principal value of largest size. A coupling is the size of eQVzz/h, for the isotope's tabulated quadrupole moment Q (Stone, IAEA, INDC(NDS)-0833, 2021).", "The remaining notes are on the crystal's structure and ground state.", "The gap in r²SCAN is typically 20 to 30% too narrow, by our tests."], "values": {"sites": {"Ca": {"Vzz_1e21_V_per_m2": -3.35, "asymmetry": 0.0, "isotope": "43Ca", "quadrupole_coupling_size_MHz": 3.31, "highest_NQR_line_MHz": 0.709}, "Y": {"Vzz_1e21_V_per_m2": 10.3, "asymmetry": 0.0}, "O": {"Vzz_1e21_V_per_m2": 0.87, "asymmetry": 0.0, "isotope": "17O", "quadrupole_coupling_size_MHz": 0.541, "highest_NQR_line_MHz": 0.162}, "N": {"Vzz_1e21_V_per_m2": 0.57, "asymmetry": 0.0, "Vzz_axis": "along c (towards a neighbouring Ca)", "isotope": "14N", "quadrupole_coupling_size_MHz": 0.279, "highest_NQR_line_MHz": 0.21}}}, "structure": {"cell": {"a": 3.424, "c": 4.867}, "sites": [["Ca", "1a", 0, 0, 0], ["Y", "1d", 0.5, 0.5, 0.5], ["O", "1c", 0.5, 0.5, 0], ["N", "1b", 0, 0, 0.5]], "relaxed_in": "r²SCAN", "starting_structure": "a calculated one from the Open Quantum Materials Database"}, "ground_state": {"method": "r²SCAN", "program": "dft", "energy_above_hull_meV_per_atom": 51, "magnetic_order": "none"}, "notes_on_the_results": {"notes": ["By Löwdin's projections, N's p orbital along the axis of Vzz holds 1.43 electrons, and the two across it 1.44 each on average. These counts move charge from anions to cations, so they compare only between sites with like neighbours, and to about 0.03 electron. In our tests an imbalance of under 0.2 electron followed the gradient poorly."]}, "run_times": {"this_property": ["r²SCAN single point with electric field gradients (4 atoms, 640 k-points): 4 s on 4 vCPUs (AMD EPYC).", "r²SCAN single point (4 atoms, 640 k-points): 4 s on 4 vCPUs (AMD EPYC).", "Together these used 32 vCPU-seconds."]}}